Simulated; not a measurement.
{"formula": "Y4Zr3O12", "space_group": "P-1", "property": "point defect", "of": {"defect": "Y vacancy", "site": ["Y", "2i", 0.3027, 0.1345, 0.6097]}, "method": {"name": "HSE06 supercell at one k-point, with the atoms held where r²SCAN left them after a search in PBEsol, and corrected for its size", "program": "VASP 6.6.1, with our DFT code for the band gap and the permittivities, and pydefect 0.10.1 for the correction", "known_error": "This sort of defect wasn't checked systematically, but donors' levels deeper than 0.1 eV were 0.3 eV from measured ones on average, and anion vacancies' 0.5 eV; it binds localised holes less deeply than our study in r²SCAN, by up to 2 eV in the widest gaps."}, "notes": ["At a charge of −1 or above, the vacancy's holes can bond the anions around it in many ways. So further starting structures brought those anions together, or moved one towards the empty site. The most promising new structures, if any, were also relaxed in r²SCAN, and count where it finds them clearly lower. A still lower one isn't ruled out.", "Only the nearest neighbours are listed, so longer bonds may be left out.", "The remaining notes are on the crystal's structure and ground state.", "The gap in r²SCAN is typically 20 to 30% too narrow, by our tests."], "caution": "Some of these results are doubtful; see the notes after them.", "values": {"host_band_gap_eV": 5.83, "stable_charges": null, "transition_levels": [{"charges": "+3/+1", "above_valence_band_eV": null, "below_conduction_band_eV": null}, {"charges": "+1/0", "above_valence_band_eV": null, "below_conduction_band_eV": null}, {"charges": "0/-1", "above_valence_band_eV": null, "below_conduction_band_eV": null}, {"charges": "-1/-3", "above_valence_band_eV": 1.7, "below_conduction_band_eV": 4.13}]}, "structure": {"cell": {"a": 6.318, "b": 6.37, "c": 6.552, "alpha": 99.88, "beta": 98.48, "gamma": 99.61}, "sites": [["Y", "2i", 0.3027, 0.1345, 0.6097], ["Y", "2i", 0.3871, 0.6996, 0.8659], ["Zr", "1a", 0, 0, 0], ["Zr", "2i", 0.1518, 0.6025, 0.3301], ["O", "2i", 0.0224, 0.6788, 0.8823], ["O", "2i", 0.0787, 0.9126, 0.3046], ["O", "2i", 0.1716, 0.4303, 0.5746], ["O", "2i", 0.3138, 0.0662, 0.9406], ["O", "2i", 0.4114, 0.8115, 0.5657], ["O", "2i", 0.4137, 0.5837, 0.1795]], "relaxed_in": "r²SCAN", "starting_structure": "a calculated one from the Materials Project"}, "ground_state": {"method": "r²SCAN", "program": "our DFT code", "energy_above_hull_meV_per_atom": 0, "magnetic_order": "none"}, "notes_on_the_results": {"notes": ["Charges from +3 to −3 were calculated, in a supercell of 76 atoms whose images lie 9.7 Å apart. There, at one mean-value k-point, away from Γ, VASP relaxed 72 defect structures with PBEsol, and then, with r²SCAN, the best at each charge that the defect held. A relaxation stops, often at its first step in the second functional, once it is predicted to gain under 4 meV more in the first or 8 meV in the second, and that gain is counted. One that runs out of steps may have up to 50 meV left. The size correction (after Kumagai and Oba) uses a static permittivity of 17 to 22 by axis. Of two sites it is on the one that is lowest at a charge of −3, by 0.21 eV in PBEsol. Its other charges were started only there, and on another site its levels may differ.", "VASP then ran HSE06 on eight of the defect's structures and on the perfect cell, with the atoms held. Those are the states that were stable in r²SCAN or might become so, and the hybrid hasn't tested any other charge. The valence-band top is the perfect cell's highest level, moved by r²SCAN's step from its k-point to the true top, and the gap of 5.8 eV is HSE06's by our DFT code.", "A hybrid can put a charge's structures and spins in another order than r²SCAN does, and tends to favour bonds between anions. So any other one that r²SCAN had relaxed was to be repeated too, if by r²SCAN's differences of energy it would come within 0.2 eV of being stable in HSE06, or within 0.8 eV where it has more such bonds than r²SCAN's choice. None came so near.", "The level (−1/−3) lies 1.70 eV above the valence-band top and 4.13 eV below the conduction-band bottom. It takes more than one electron at once (negative U), and there the charge −2 lies 0.23 eV higher.", "At a charge of −3, its 7 nearest O (at first 2.21 to 2.54 Å away) move by up to 0.4 Å outwards. At a charge of −1, one O atom nearby moves 1.1 Å, and then has 1 O at 1.52 Å. At a charge of 0, with one unpaired electron and 90% of the atoms' spin on two O, one O atom nearby moves 2.2 Å, and then has 1 O at 1.36 Å. At a charge of +1, one O atom nearby moves 2.1 Å, into the empty site, and then has 2 O at 1.45 to 1.50 Å. At a charge of +3, one O atom nearby moves 1.9 Å, into the empty site, and then has 2 O at 1.40 to 1.48 Å, while one other O atom moves 1.1 Å towards the site, and 4 atoms have between them formed 3 O–O bonds of 1.40 to 1.48 Å.", "At a charge of +2, HSE06 leaves a force of 1.9 eV/Å, net of any in the perfect cell, on an atom of a localised state that misses being stable by 0.18 eV, so that state might gain up to some tenths of an eV by relaxing. With self-interaction taken out, the study in r²SCAN traps a hole 1.71 eV from the valence-band top, at a charge of −2. Methods can differ by half an eV or more on such a carrier, even on one structure.", "The study in r²SCAN has these doubts, which the hybrid hasn't tested. With the Fermi level at the valence-band top, Zr on Y's site and a distant vacancy of Zr together cost 2.6 eV less, so there this vacancy may turn into such a pair.", "The charge 0 is stable by only 0.06 eV, which is within this method's error, so it may not be stable at all. HSE06 often makes so wide a gap too narrow, by a few tenths of an eV or, in the widest, by over 2 eV, so levels may lie further from one edge or both than is given, and one just inside the true gap may be missed.", "Separate calculations, on this crystal or similar ones, suggest that, at a charge of +3, +2 or +1, the vacancy may have a lower structure than this search found. So the values that this is estimated to change most aren't given, and others may be off by some tenths of an eV. The other values and notes are for the structures that were found, which may persist behind a barrier that wasn't calculated."]}, "run_times": {"this_property": ["Our DFT code, r²SCAN single point (19 atoms, 48 k-points): 14 s on 4 vCPUs (Intel Xeon).", "Our DFT code, HSE06 single point with band energies (19 atoms, 3×3×3 k-mesh, bands at 8 k-points): 1.9 min on 16 vCPUs (Intel Xeon).", "Our DFT code, r²SCAN single point with band energies (19 atoms, 100 k-points, bands at 4 k-points): 33 s on 4 vCPUs (Intel Xeon Platinum 8488C).", "Our DFT code, r²SCAN DFPT Γ-point phonons, permittivity and Born charges with their ground state (19 atoms, 48 k-points, further k-points of its own for the field's response): 32 s on 16 vCPUs (AMD EPYC).", "pydefect, finite-size charge corrections, 97 runs: 1 to 4 s each on 4 vCPUs, summing to 3.5 min.", "Its runs, timed or not, include those on the perfect crystal, and the semilocal search for the defect's structures."]}}